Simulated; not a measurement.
{"formula": "LaTi2Fe9", "space_group": "R-3m", "property": "magnetic ground state among collinear orders", "method": {"name": "r²SCAN", "program": "dft", "known_error": "On metals of V to Ni other than oxides and halides in our tests, it told rightly whether a magnet has a net moment or is an antiferromagnet in 82 of 96, made strong magnets' net moments 14% too large on average, and gave moments to 13 of 22 that have no magnetic order. Its competing phases and elements may have used any of our builds. Put on one zero, their energies agreed within 0.13 meV per atom in nine of ten, but about one magnetic run in fifty ended in another state."}, "notes": ["The moments are spins alone, and a site's is that within a sphere whose radius is about 0.4 of its atom's shortest bond.", "A label such as Fe1 counts that element's sites, in the structure's order.", "Moments that are too large can reverse the polarisation's sign, as they do in iron.", "r²SCAN puts the magnetic metals Cr, Fe and Co too low in energy beside many of their compounds, so one that has been made can seem unstable, most of all where that element is among its competing phases.", "In our tests r²SCAN made most magnetic metals' net moments too large, a few by over half. A weak moment can be several times too large, and even a large one may not be real."], "caution": "Some of these results are doubtful; see the notes after them.", "values": {"magnetic_order": "ferrimagnetic", "kind_of_order_is_decided_in_this_method": true, "net_moment_μB_per_formula_unit": 18.03, "magnetisation_T": 1.22, "site_moments_μB": {"La": -0.29, "Ti": -1.29, "Fe1": 2.36, "Fe2": 2.71, "Fe3": 2.62}, "spin_polarisation_at_fermi_level_percent": -45, "list_of_orders": [{"order": "the ground state's order (spins opposed in none of the Fe1–Fe3 pairs at 2.39 Å, none of the Fe2–Fe3 pairs at 2.53 Å, none at 2.55 Å, all of the Fe3–Ti pairs at 2.80 Å and none of the Fe1–Fe2 pairs at 4.00 Å)", "energy_meV_per_magnetic_atom": 0}, {"order": "spins opposed in none of the Fe1–Fe3 pairs at 2.39 Å, none of the Fe2–Fe3 pairs at 2.53 Å, all at 2.55 Å, all of the Fe3–Ti pairs at 2.80 Å and all of the Fe1–Fe2 pairs at 4.00 Å", "energy_meV_per_magnetic_atom": 87}, {"order": "spins opposed in none of the Fe1–Fe3 pairs at 2.39 Å, all of the Fe2–Fe3 pairs at 2.53 Å, none at 2.55 Å, all of the Fe3–Ti pairs at 2.80 Å and none of the Fe1–Fe2 pairs at 4.00 Å", "energy_meV_per_magnetic_atom": 92}, {"order": "spins opposed in all of the Fe1–Fe3 pairs at 2.39 Å, all of the Fe2–Fe3 pairs at 2.53 Å, none at 2.55 Å, all of the Fe3–Ti pairs at 2.80 Å and all of the Fe1–Fe2 pairs at 4.00 Å", "energy_meV_per_magnetic_atom": 236}]}, "structure": {"cell": {"a": 4.99, "c": 23.944}, "sites": [["La", "3a", 0, 0, 0], ["Ti", "6c", 0, 0, 0.1451], ["Fe", "3b", 0, 0, 0.5], ["Fe", "6c", 0, 0, 0.3331], ["Fe", "18h", 0.1652, 0.8348, 0.2459]], "relaxed_in": "r²SCAN", "starting_structure": "a guess, made by putting other elements into a known structure and scaling its cell"}, "ground_state": {"method": "r²SCAN", "program": "dft", "energy_above_hull_meV_per_atom": 70}, "notes_on_the_results": {"notes": ["By their coarse meshes of k-points, the list's energies can be several meV off.", "The polarisation is averaged over about 0.1 eV, and is negative since it favours the minority spin.", "Spins are parallel out to 2.55 Å, and opposed in all of the Fe3–Ti pairs at 2.80 Å and in all at 2.85 Å.", "This is the lowest state found from 80 collinear starts. The list's distances and energies, per Ti or Fe atom, are from rougher runs with fewer k-points, on the structure relaxed from parallel spins. Some spins of a parallel start turned over by themselves, so there is no relaxed parallel state to compare with. The list leaves out further states, from +146 up."]}}